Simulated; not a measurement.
{"formula": "C8H18Br4Si2", "space_group": "P-1", "property": "refractive index and optical absorption", "method": {"name": "r²SCAN+rVV10 by independent particles, moved to HSE06's gap, without excitons, local fields, phonons or spin–orbit coupling", "program": "dft", "known_error": "In our tests on three crystals of molecules or rare-gas atoms the refractive index was 6 to 9% too high, partly because their relaxed cells are denser than the measured ones."}, "notes": ["The onsets rest on HSE06's gap, which is too narrow in such crystals, and leave out excitons, which lower a real edge and so take back much of that error, or reverse it. In our two tests, that gap lay 0.3 and 0.4 eV above the measured edge of absorption.", "Coordinates of k are in the reciprocal axes of the conventional cell.", "The remaining notes are on the crystal's structure and ground state.", "In a crystal of molecules, the gap in r²SCAN+rVV10 was typically 35 to 45% narrower than by G₀W₀ in our tests."], "values": {"refractive_index_at_long_wavelengths": 1.73, "electronic_permittivity": 2.98, "refractive_index_at_589_nm": 1.76, "refractive_index_at_589_nm_by_polarisation": {"at 44° from c": 1.72, "at 37° from b": 1.75, "nearly perpendicular to the bc plane": 1.8}, "birefringence_at_long_wavelengths": 0.075, "birefringence_at_589_nm": 0.08, "abbe_number": 36, "onset_of_direct_absorption_at_1_per_μm_eV": 5.0, "onset_above_band_gap_eV": 0.03, "onset_of_direct_absorption_at_10_per_μm_eV": 6.12, "direct_absorption_at_589_nm_per_μm": 0, "efficiency_of_an_ideal_solar_cell_0.5_μm_thick_by_direct_absorption_percent": 0.0}, "structure": {"cell": {"a": 7.013, "b": 7.527, "c": 8.798, "alpha": 96.86, "beta": 108.42, "gamma": 113.79}, "sites": [["Si", "2i", 0.0183, 0.0277, 0.1399], ["C", "2i", 0.0667, 0.2805, 0.2573], ["C", "2i", 0.0763, 0.2718, 0.4326], ["C", "2i", 0.1276, 0.6759, 0.8349], ["C", "2i", 0.293, 0.4477, 0.2708], ["H", "2i", 0.0862, 0.8375, 0.5706], ["H", "2i", 0.1179, 0.4215, 0.504], ["H", "2i", 0.0973, 0.5302, 0.7642], ["H", "2i", 0.1379, 0.6652, 0.9597], ["H", "2i", 0.2076, 0.234, 0.5009], ["H", "2i", 0.2867, 0.4667, 0.1486], ["H", "2i", 0.2926, 0.7914, 0.8472], ["H", "2i", 0.3274, 0.5913, 0.3482], ["H", "2i", 0.4359, 0.4186, 0.3287], ["Br", "2i", 0.2996, 0.2176, 0.8641], ["Br", "2i", 0.3111, 0.9772, 0.2817]], "relaxed_in": "r²SCAN+rVV10", "starting_structure": "a measured one from the Crystallography Open Database"}, "ground_state": {"method": "r²SCAN+rVV10", "program": "dft", "energy_above_hull_meV_per_atom": 43, "magnetic_order": "none"}, "notes_on_the_results": {"notes": ["Every transition is moved up by 0.74 eV, which makes the least direct gap 5.00 eV, as in HSE06. The band gap in HSE06 is 4.97 eV, and without phonons nothing is absorbed between the two.", "The transition across r²SCAN+rVV10's least direct gap, at the zone-boundary point k = (0, 0, 0.5), is weak: its Kane energy 2|p|²/m is 0.80 eV, as a mean over polarisations. The first transition at that point whose mean Kane energy is 1 eV or more lies 1.20 eV higher.", "Some polarisation reaches 1 per μm at 5.00 eV, and each has done so by 5.72 eV. But they don't all reach it at once until 6.12 eV.", "Up to 12 eV, the mean ε₂, smoothed by 0.1 eV, has peaks of 0.41 at 5.2 eV, 3.0 at 6.4 eV, 3.9 at 8.6 eV and 4.2 at 10.4 eV."]}, "run_times": {"this_property": ["HSE06 single point with band energies (32 atoms, 18 k-points, bands at 10 k-points): 17 s on 16 vCPUs (AMD EPYC).", "r²SCAN+rVV10 single point with independent-particle optics (32 atoms, 48 k-points, 130 bands, k·p interpolation between the k-points): 22 s on 16 vCPUs (AMD EPYC).", "r²SCAN+rVV10 single point with independent-particle optics (32 atoms, 48 k-points, 1 k-point for the optics, 52 empty bands): 15 s on 16 vCPUs (AMD EPYC).", "Together these used 14 vCPU-minutes."]}}